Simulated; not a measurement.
{"formula": "Tl4CrI6", "space_group": "Cccm", "property": "band gap", "method": {"name": "HSE06, without phonons or spin–orbit coupling, but for the values that name the coupling", "program": "dft", "known_error": "In our tests on 44 magnetic insulators of 3d metals, HSE06 missed the measured gap, mostly an edge of absorption, by 0.7 eV on average, and was usually too wide."}, "notes": ["Whether the gap is direct is judged in the zone of the magnetic cell, which is twice as large as the crystal's primitive cell and folds its bands.", "That is with the moments along c, and is only an estimate, since a magnet's band edges may be other states in the two methods.", "The remaining notes are on the crystal's structure and ground state.", "r²SCAN+U+rVV10 can choose the wrong magnetic order, or give one to a crystal that really has none."], "values": {"band_gap_eV": 2.47, "gap_type": "direct", "least_direct_gap_eV": 2.47, "band_gap_with_spin_orbit_eV": 2.43, "sizes_of_the_largest_moments_within_atomic_spheres_μB": {"Cr": 3.71}}, "structure": {"cell": {"a": 12.61, "b": 13.066, "c": 9.657}, "sites": [["Tl", "8g", 0.1475, 0, 0.25], ["Tl", "8h", 0, 0.3609, 0.25], ["Cr", "4e", 0.25, 0.25, 0], ["I", "8k", 0.25, 0.25, 0.2844], ["I", "8l", 0.0375, 0.1741, 0], ["I", "8l", 0.1651, 0.4836, 0]], "relaxed_in": "r²SCAN+U+rVV10 (U = 1 eV on Cr)", "starting_structure": "a measured one from the Crystallography Open Database"}, "ground_state": {"method": "r²SCAN+U+rVV10", "program": "dft", "energy_above_hull_meV_per_atom": 0, "band_gap_eV": 1.22, "band_gap_with_spin_orbit_eV": 1.18, "magnetic_order": "antiferromagnetic"}, "notes_on_the_results": {"notes": ["The gap with spin–orbit coupling is HSE06's, less the 0.04 eV that the coupling takes from the gap in r²SCAN+U+rVV10 on this structure.", "The remaining notes are on the crystal's structure and ground state.", "The spins lie 7.9 Å or more apart and hardly couple, so they would be paramagnetic at all but the lowest temperatures."]}, "run_times": {"this_property": ["HSE06 single point with band energies (44 atoms, 3 k-points, bands at 3 k-points, spin-polarised): 2.1 min on 32 vCPUs (AMD EPYC)."]}}